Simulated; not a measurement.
{"material": "amorphous La₅₂Hf₄₈ oxide", "family": "amorphous high-κ oxides", "design": {"base": "Hf", "second": "La", "second_percent": 52, "third": null, "third_percent": 0, "fourth": null, "fourth_percent": 0, "nitrogen": 0}, "nominal_atomic_percent": {"Hf": 17.52, "La": 18.98, "O": 63.5}, "method": "One cell of this glass, which learned potentials quenched from the melt and DFT then relaxed. One cell's values scatter about the glass's. Springs kept the hot anions from pairing. So fast a quench leaves more disorder than a real glass has, and the composition may really crystallise or unmix. VASP then calculated the cells in r²SCAN+rVV10 at one k-point, without spin. A cell counts as relaxed if no force is over 0.15 eV/Å. A learned potential proposes how the ions follow a strain or a field, and directions in which it slides are pinned. That can leave one cell's modulus a fifth too high. The moduli are Voigt's averages, an upper bound. Neighbours are counted within 1.32 times the cation's usual distance to its three nearest anions, and their means are over the cations. The mean bond length averages each kind of bond's median. The formation energy is from the elements' crystals and molecules, whose runs had their own cutoff and k-meshes, with no correction. The electrons' responses are plain r²SCAN's. The spectrum is of independent electrons on a finer mesh, with the empty bands raised by HSE06's shift. Tauc's line is fitted where α is 30,000 to 200,000 per cm, and no gap is given where it ends well below the cells' lowest transitions. The index is at 633 nm, from ε∞ in a finite field, with that spectrum's dispersion.", "check_against_measurements": {"summary": "Against measurements on dense films and bulk glasses of oxides and oxynitrides, this method's mean error, and its root-mean-square error in a change, were: density 1% low and 5% (45 cases); Young's modulus 18% low and 21% (29 cases); index 1% high and 3% (34 cases); dielectric constant κ 3% low and 37% (76 cases); Tauc gap 13% low and 23% (31 cases, and 1 with no value). Over amorphous materials of all sorts, they were 1% high and 2% for 50 bond lengths, and 1% high and 13% for 53 coordination numbers. No formation energy or thermal conductivity was compared.", "properties": {"density": {"bar": "met", "least_change_taken_as_resolved": "12%"}, "Young's modulus": {"bar": "missed, with an error in a change of 21% (23% among films), against a bar of 11% and 64% for predicting no change", "least_change_taken_as_resolved": "26%"}, "refractive index": {"bar": "missed, with an error in a change of 4.1% among films, against a bar of 3.5% and 19% for predicting no change", "least_change_taken_as_resolved": "7%"}, "dielectric constant κ": {"bar": "missed, with an error in a change of 37% (45% among films), against a bar of 15% and 90% for predicting no change", "least_change_taken_as_resolved": "57%"}, "Tauc gap": {"bar": "missed, with an error in a change of 23%, against a bar of 9% and 39% for predicting no change", "least_change_taken_as_resolved": "26%"}, "mean bond length": {"bar": "missed, with an error in a change of 2.7% among films, against a bar of 2% and 22% for predicting no change", "least_change_taken_as_resolved": "4%"}, "mean coordination number": {"bar": "missed, with an error in a change of 13% (15% among films), against a bar of 10% and 69% for predicting no change", "least_change_taken_as_resolved": "17%"}}}, "known_limit": "In the comparison with measurements, five of nine films with much La or Zr had a calculated κ of 1.6 to 1.8 times the measured one, though two of LaLuO₃ had a third too little. So a rise in κ that comes from adding either may not be real.", "atoms_in_the_cell": {"Hf": 17, "La": 18, "O": 61}, "density_g_per_cm3": 7.773, "youngs_modulus_gpa": 112.164, "mean_coordination": 6.629, "mean_bond_length_angstrom": 2.318, "formation_energy_ev_per_atom": -3.761, "static_dielectric_constant": 20.943, "refractive_index": 2.079, "tauc_gap_ev": 5.414, "bulk_modulus_gpa": 94.411, "shear_modulus_gpa": 43.074, "electronic_dielectric_constant": 4.195, "hse06_gap_between_levels_at_gamma_ev": 5.177, "failures": [], "structure_from_the_learned_potential": {"cubic_cell_side_angstrom": 11.218, "positions_angstrom": {"Hf": [[9.611, 5.469, 1.618], [0.188, 7.974, 10.885], [6.017, 0.833, 8.941], [3.143, 9.023, 1.28], [1.325, 7.33, 3.539], [8.16, 1.203, 0.34], [6.571, 6.642, 2.407], [0.261, 3.638, 10.972], [8.945, 3.345, 9.157], [5.756, 3.21, 3.123], [3.588, 8.913, 5.541], [9.484, 5.962, 5.013], [0.811, 5.498, 7.774], [1.383, 0.348, 7.362], [3.036, 9.607, 9.183], [10.583, 2.91, 6.475], [0.079, 8.774, 6.379]], "La": [[1.069, 11.157, 3.798], [6.987, 8.894, 6.321], [6.098, 10.394, 3.074], [3.84, 5.478, 5.285], [9.32, 10.976, 8.262], [3.66, 1.393, 1.121], [3.505, 3.28, 8.498], [9.02, 1.859, 3.435], [3.144, 5.629, 0.901], [4.784, 6.681, 8.428], [9.293, 9.181, 2.561], [8.885, 6.719, 8.448], [4.148, 1.229, 5.358], [6.922, 3.739, 6.391], [6.186, 4.028, 10.915], [1.009, 3.668, 3.408], [6.225, 9.019, 10.813], [0.499, 0.138, 0.05]], "O": [[1.263, 9.424, 7.909], [6.87, 7.811, 8.844], [2.174, 10.779, 1.627], [5.017, 7.456, 5.563], [7.525, 5.607, 1.042], [7.071, 2.36, 4.445], [9.444, 8.86, 7.319], [10.966, 1.952, 4.737], [4.718, 7.191, 1.682], [2.955, 8.838, 3.392], [2.467, 5.632, 3.342], [11.124, 8.74, 4.223], [7.536, 4.687, 8.836], [0.673, 5.07, 0.995], [2.183, 0.28, 9.236], [10.754, 6.711, 6.496], [9.257, 4.035, 5.217], [10.025, 7.333, 0.96], [4.759, 2.096, 10.183], [0.831, 4.252, 6.087], [1.451, 2.309, 0.6], [7.463, 10.999, 10.361], [5.386, 1.943, 7.412], [10.052, 3.567, 2.257], [7.125, 8.527, 1.81], [5.151, 10.2, 5.211], [2.476, 10.68, 5.751], [10.6, 0.064, 2.187], [10.988, 10.771, 6.224], [4.306, 5.108, 10.138], [9.916, 1.88, 10.641], [7.191, 10.912, 7.644], [0.123, 6.845, 9.268], [2.722, 5.732, 7.585], [2.331, 1.798, 3.457], [4.527, 3.381, 4.716], [11.102, 1.577, 7.954], [7.982, 6.419, 6.261], [3.929, 8.182, 10.458], [8.699, 2.333, 7.388], [4.823, 10.552, 9.423], [7.374, 2.22, 9.88], [5.029, 1.275, 2.964], [1.283, 4.14, 9.364], [10.978, 5.956, 3.482], [3.844, 8.741, 7.565], [7.224, 2.617, 1.465], [5.073, 4.727, 7.219], [1.925, 7.635, 5.508], [4.755, 10.227, 1.109], [1.751, 9.298, 10.81], [1.551, 7.613, 1.458], [10.297, 9.555, 10.475], [8.536, 6.524, 3.266], [9.6, 4.541, 10.818], [4.529, 3.748, 1.525], [2.493, 1.932, 6.866], [10.184, 4.449, 7.976], [7.992, 0.066, 1.965], [6.041, 5.191, 3.683], [7.944, 9.567, 4.378]]}}, "structure_relaxed_by_dft": {"cubic_cell_side_angstrom": 11.162, "positions_angstrom": {"Hf": [[9.2, 5.529, 1.64], [0.138, 8.028, 10.798], [6.115, 0.707, 9.149], [3.085, 8.941, 1.113], [1.294, 7.352, 3.373], [8.419, 1.019, 0.651], [6.183, 6.79, 2.827], [0.352, 3.738, 10.67], [8.923, 3.255, 9.266], [5.457, 3.221, 3.216], [3.57, 8.953, 5.259], [9.37, 5.934, 5.023], [0.953, 5.598, 7.797], [1.499, 0.246, 7.133], [3.201, 9.336, 8.887], [10.712, 2.869, 6.61], [0.072, 8.688, 6.204]], "La": [[0.954, 0.045, 3.497], [6.849, 8.896, 6.429], [5.936, 10.324, 3.126], [3.701, 5.505, 5.277], [9.386, 10.864, 8.195], [3.571, 1.339, 1.12], [3.395, 2.913, 8.797], [8.763, 2.057, 3.701], [3.092, 5.524, 0.738], [4.903, 6.38, 8.495], [9.102, 9.121, 2.661], [8.878, 6.684, 8.457], [4.358, 1.342, 5.589], [6.962, 3.816, 6.555], [6.302, 3.878, 11.08], [0.915, 3.813, 3.464], [6.213, 8.801, 10.874], [0.627, 0.245, 10.781]], "O": [[1.486, 9.258, 7.569], [6.905, 7.72, 8.89], [1.974, 10.666, 1.394], [5.089, 7.698, 4.472], [7.193, 5.646, 1.286], [6.703, 2.395, 4.688], [9.397, 8.772, 7.219], [10.945, 1.943, 4.82], [4.558, 7.215, 1.623], [2.821, 8.932, 3.209], [2.44, 5.709, 3.26], [11.059, 8.825, 4.107], [7.503, 4.621, 8.853], [0.867, 4.636, 1.126], [2.502, 0.12, 8.887], [10.673, 6.629, 6.491], [9.285, 4.016, 5.451], [9.872, 7.35, 0.93], [4.851, 1.877, 10.341], [0.951, 4.288, 6.198], [1.784, 2.313, 10.759], [7.505, 10.81, 10.665], [5.428, 1.887, 7.671], [9.688, 3.849, 2.633], [6.971, 8.485, 1.945], [5.139, 10.289, 5.318], [2.508, 10.747, 5.393], [10.24, 0.311, 1.591], [10.942, 10.676, 6.18], [4.445, 4.83, 10.083], [10.058, 2.029, 10.592], [7.239, 10.855, 7.731], [0.055, 6.889, 9.226], [2.766, 6.136, 7.491], [1.831, 1.912, 2.702], [3.884, 3.369, 4.427], [0.079, 1.415, 7.997], [7.847, 6.3, 6.325], [3.945, 7.921, 10.253], [8.821, 2.328, 7.47], [4.954, 10.257, 9.323], [7.515, 2.049, 10.058], [4.824, 1.242, 3.074], [1.681, 4.658, 9.509], [10.865, 6.099, 3.553], [4.167, 8.513, 7.205], [7.32, 2.513, 1.658], [4.909, 4.579, 7.042], [1.925, 7.641, 5.322], [4.651, 10.169, 1.052], [1.819, 9.187, 10.491], [1.479, 7.534, 1.282], [10.283, 9.604, 10.188], [8.317, 6.591, 3.397], [9.476, 4.609, 10.912], [4.494, 3.705, 1.51], [2.494, 1.953, 6.803], [10.539, 4.192, 8.4], [7.881, 0.097, 2.386], [5.882, 5.083, 3.916], [7.831, 9.439, 4.5]]}}, "run_times": ["melt and quench on the learned potential PET-MAD-S 1.6 (with VASP's single points, to correct its pressure), 6 runs (96 to 104 atoms): 7,122 to 15,261 s each on 4 vCPUs (AMD EPYC, Intel Xeon).", "r²SCAN+rVV10 relaxation in VASP, 6 runs (96 to 104 atoms): 657 to 3,666 s each on 16 vCPUs (AMD EPYC, Intel Xeon).", "r²SCAN response to a field in VASP, 4 runs (96 to 104 atoms): 2,564 to 5,203 s each on 16 vCPUs (AMD EPYC, Intel Xeon).", "r²SCAN+rVV10 force constants in VASP, 4 runs (96 to 104 atoms): 1,064 to 1,668 s each on 16 vCPUs (AMD EPYC, Intel Xeon).", "r²SCAN+rVV10 elastic constants in VASP, 6 runs (96 to 104 atoms): 2,141 to 5,741 s each on 16 vCPUs (AMD EPYC, Intel Xeon).", "HSE06 levels in VASP, 4 runs (96 to 104 atoms): 401 to 686 s each on 16 vCPUs (AMD EPYC).", "r²SCAN optical spectrum in VASP, 4 runs (96 to 104 atoms): 920 to 1,694 s each on 16 vCPUs (AMD EPYC, Intel Xeon).", "r²SCAN response to a field in VASP (again, by damped steps, as the Born charges had missed their sum rule) (104 atoms): 2,296 s on 16 vCPUs (Intel Xeon)."]}